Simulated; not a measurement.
{"formula": "MgCoTeO6", "space_group": "P-31c", "property": "band gap and magnetic moments under pressure", "method": {"name": "r²SCAN+U (U = 2.3 eV on Co), from cells of slightly less and more volume with the shape and atoms relaxed, at 0 K", "program": "dft", "known_error": "In our tests of r²SCAN on nine mostly stiff crystals without moments, the gap's dE/d ln V was on average 1.0 eV from the measured one and its dE/dP 7 meV per GPa, though a soft crystal's error per GPa can be many times that, and those tests say nothing of a magnet's slopes."}, "notes": ["The slopes leave out spin–orbit coupling, which can change them.", "The remaining notes are on the crystal's structure and ground state.", "In our tests on oxides, the gap in r²SCAN with a U missed measured ones by 0.5 eV on average, and was about as often too wide as too narrow.", "r²SCAN+U can choose the wrong magnetic order, or give one to a crystal that really has none."], "values": {"gap_slope_with_pressure_meV_per_GPa": -16.6, "gap_slope_with_log_volume_eV": 2.14, "least_direct_gap_slope_with_log_volume_eV": 2.16, "log_moment_slope_with_log_volume": 1.02, "hydrostatic_bulk_modulus_GPa": 129}, "structure": {"cell": {"a": 4.929, "c": 9.02}, "sites": [["Mg", "2b", 0, 0, 0], ["Co", "2c", "1/3", "2/3", 0.25], ["Te", "2d", "2/3", "1/3", 0.25], ["O", "12i", 0.0084, 0.3584, 0.1358]], "relaxed_in": "r²SCAN+U (U = 2.3 eV on Co)", "starting_structure": "a calculated one from the Alexandria database"}, "ground_state": {"method": "r²SCAN+U", "program": "dft", "energy_above_hull_meV_per_atom": 46, "band_gap_eV": 1.43, "band_gap_with_spin_orbit_eV": 1.43, "magnetic_order": "antiferromagnetic"}, "notes_on_the_results": {"notes": ["With 2% less and more volume (steps of 0.02 in ln V), and the shape and atoms relaxed, in the same magnetic order, the pressure changes by +2.72 and −2.45 GPa, which is a bulk modulus of 129 GPa. Each 1% of volume changes a by 0.20% and c by 0.61%.", "The r²SCAN+U gap changes by −44 meV when squeezed and by +42 meV when stretched, so dE/d ln V is 2.14 eV and dE/dP is −16.6 meV per GPa.", "The least direct gap changes by −44 meV when squeezed and by +42 meV when stretched, so its dE/d ln V is 2.16 eV and its dE/dP is −16.7 meV per GPa.", "The integral of the spin density's size, which is 0.15 μB per atom, changes by −1.99% when squeezed and by +2.09% when stretched, so d ln m/d ln V is 1.02."]}, "run_times": {"this_property": ["r²SCAN+U relaxation in a fixed cell, 7 runs (36 atoms, 96 k-points, spin-polarised): from 49 s (2 steps) to 81 s (6 steps) on 16 vCPUs (AMD EPYC), summing to 7.5 min.", "r²SCAN+U single point with band energies, 3 runs (36 atoms, 96 k-points, bands at 57 k-points, spin-polarised): 47 to 55 s each on 16 vCPUs (AMD EPYC), summing to 2.6 min.", "Together these used 2.7 vCPU-hours."]}}